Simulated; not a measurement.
{"reaction": "Zr(OiPr)4 + H2S → Zr(OiPr)3(SH) + iPrOH", "what": "Exchange of OiPr in tetraisopropoxozirconium with H2S, in the gas", "ligands": {"OiPr": "isopropoxo", "SH": "sulfanyl"}, "about": "Each species is calculated as one uncharged molecule in vacuum, in its lowest form found, whatever its form in a real solid, liquid or vapour. Molecules are chosen to fill series, and some have never been made.", "series": ["Exchange of OiPr in M(OiPr)4 with H2S, in the gas", "Exchange of X in ZrX4 with H2S, in the gas", "Exchange of OiPr in Zr(OiPr)4 with a co-reactant, in the gas"], "method": {"program": "The DFT code, in Gaussian basis sets, with all electrons and scalar relativity (X2C).", "structures": "Shapes, conformers and spins were searched with the learned potential OrbMol-v2. The lowest few of each spin were then relaxed in PBE0-D3(BJ), which also gave the harmonic vibrations. That used x2c-TZVPPall on C and H, and the energies' basis on other atoms.", "energies": "Single points on those structures, each with a search for lower electronic states, in x2c-TZVPPall (quadruple zeta from K on) with added diffuse functions, and with no counterpoise correction. Open shells are unrestricted, and so is a singlet where that lowers it. Each species has the spin that is lowest in ωB97M-V, which is the main method. ωB97M(2) is a double hybrid.", "thermal_terms": "An ideal gas at 1 bar, of rigid rotors with PBE0-D3(BJ)'s unscaled harmonic vibrations. The entropy of modes under about 100 cm⁻¹ is damped by Grimme's formula. Only one conformer counts, so entropies and free energies of floppy molecules are rough. All the methods share these terms, and the spin–orbit shift.", "charges_and_bond_orders": "Intrinsic charges and spin populations come from the DFT code's own form of intrinsic atomic orbitals, and bond orders are Wiberg–Mayer indices in similar orbitals.", "spin_orbit_coupling": "Its shift is that of self-consistent two-component PBE0, in a triple-zeta basis with spin–orbit core potentials on heavy atoms. A light degenerate radical has its first-order lowering instead, and a free F, Cl or Br atom has its hydride's shift plus that lowering (an atom's from the DFT code's built-in PBE atom)."}, "check_against_measurements": "This reaction counts as unchecked, as the check had too few cases like it. On 30 measured exchange enthalpies (nearly all the mean, per ligand, of replacing all of a centre's halides, methyls or hydrides with HF or water), ωB97M-V is off by a mean of 5 kJ/mol (11%), and passes the marks that were set beforehand.", "check_of_the_search": "Of 139 random reactions that were searched again, with 2.5 times the effort and other random starts, 0 of 263 species and 2 of 32 saddles came out over 4 kJ/mol lower. The largest fall in a barrier was 41 kJ/mol (13%). The reaction enthalpies moved by a mean of 0.1 kJ/mol (0.04%). That leaves out 1 whose repeat hadn't ended.", "products_less_reactants": {"enthalpy_at_298_K_kJ_per_mol": {"ωB97M-V": 38.2, "PBE0-D3(BJ)": 30.4, "r²SCAN-D4": 33.3, "ωB97M(2)": 37.1}, "agreement": "The 4 values agree on its sign. They span 8 kJ/mol, or 20% of ωB97M-V's.", "its_parts_kJ_per_mol": {"ωB97M-V electronic energy": 30.0, "spin–orbit shift": 0.0, "PBE0-D3(BJ) zero-point energy": 11.1, "heating to 298 K": -2.9}, "PBE0-D3(BJ)_entropy_at_298_K_J_per_mol_K": 27, "ωB97M-V_Gibbs_energy_at_1_bar_kJ_per_mol": {"298 K": 30, "500 K": 23, "700 K": 15}, "D3(BJ)_dispersion's_part_of_PBE0's_value_kJ_per_mol": 2.3}, "barrier": {"path": "One step, in the reactant's spin, in which one molecule of the co-reactant binds to the centre, and passes a hydrogen to the leaving ligand's donor atom. No other mechanism was searched, and one may be faster. Any complex of the two reactants isn't calculated here. Where a Lewis acid meets a base such as NH3 or H2O, the barrier from their complex can be higher by 100 kJ/mol or more.", "search": "It's the lowest found in 48 tries with the learned potential OrbMol-v2, refined in PBE0-D3(BJ). Only the potential's own saddle, which lies close by, was followed downhill to both sides.", "check_against_measurements": "This kind of step is unchecked, as the check had no such case. A check on 9 measured activation energies (of β-hydride elimination from alkyls of B, Al and Ga, and of the decay of SiH4, Si2H6 and GeH4) missed its marks, as only 5 gave a saddle in PBE0. With ωB97M-V added for such saddles, 9 of the same cases give one, and ωB97M-V is off by a mean of 10 kJ/mol (6.3%), and most on Si2H6, whose saddle lies under its products. Its changes between like molecules are 83% off, and too few are clear for a verdict.", "notes": ["In enthalpy the saddle lies below the separate products, so parting those takes more than this barrier."], "from_the_separate_reactants_to_the_saddle_without_tunnelling": {"enthalpy_at_298_K_kJ_per_mol": {"ωB97M-V": 9.2, "PBE0-D3(BJ)": -2.7, "r²SCAN-D4": -6.2, "ωB97M(2)": 9.1}, "agreement": "The 4 values disagree on its sign. They span 15 kJ/mol, or 168% of ωB97M-V's.", "its_parts_kJ_per_mol": {"ωB97M-V electronic energy": 12.5, "spin–orbit shift": 0.0, "PBE0-D3(BJ) zero-point energy": 1.1, "heating to 298 K": -4.4}, "PBE0-D3(BJ)_entropy_at_298_K_J_per_mol_K": -184, "ωB97M-V_Gibbs_energy_at_1_bar_kJ_per_mol": {"298 K": 64, "500 K": 102, "700 K": 139}, "D3(BJ)_dispersion's_part_of_PBE0's_value_kJ_per_mol": -23.3}, "saddle_in_PBE0-D3(BJ)": {"imaginary_wavenumber_cm⁻¹": 784, "breaking": [{"bond": "S–H", "length_Å": 1.556, "order": 0.58}, {"bond": "Zr–O", "length_Å": 2.093, "order": 0.56}], "forming": [{"bond": "O–H", "length_Å": 1.299, "order": 0.33}, {"bond": "Zr–S", "length_Å": 2.943, "order": 0.28}], "moving_hydrogen's_intrinsic_charge_e": 0.23, "centre's_intrinsic_charge_e": 1.56, "atoms_Å": "Zr 0.000 0.000 0.000; C -2.687 2.798 -0.354; C -2.245 1.890 -1.485; C -3.410 1.170 -2.134; O -1.320 0.954 -1.013; H -3.201 2.215 0.415; H -3.370 3.569 -0.717; H -1.824 3.283 0.104; H -1.741 2.501 -2.247; H -4.117 1.883 -2.563; H -3.058 0.509 -2.928; H -3.937 0.565 -1.392; C 3.364 -1.601 0.502; C 3.014 -1.007 -0.847; C 4.201 -0.346 -1.516; O 1.970 -0.057 -0.704; H 2.488 -2.071 0.954; H 4.144 -2.359 0.402; H 3.725 -0.822 1.178; H 2.634 -1.804 -1.497; H 4.999 -1.071 -1.685; H 3.912 0.081 -2.477; H 4.594 0.456 -0.887; C -1.985 -2.819 -1.838; C -0.862 -3.065 -0.848; C 0.269 -3.872 -1.458; O -0.369 -1.849 -0.371; H -1.607 -2.271 -2.705; H -2.412 -3.762 -2.184; H -2.777 -2.225 -1.380; H -1.265 -3.622 0.009; H 0.680 -3.348 -2.324; H 1.068 -4.019 -0.730; H -0.085 -4.852 -1.785; C -1.061 1.838 3.321; C -0.212 0.585 3.226; C 1.200 0.812 3.733; O -0.167 0.137 1.901; H -2.067 1.647 2.945; H -0.615 2.635 2.722; H -1.137 2.178 4.355; H -0.679 -0.207 3.827; H 1.681 1.607 3.158; H 1.193 1.104 4.785; H 1.793 -0.098 3.631; S 1.502 2.528 0.136; H 2.112 1.193 -0.382; H 1.176 2.950 -1.096"}}, "rates": {"method": "Transition-state theory for this one path, with no tunnelling or recrossing, for a free precursor molecule in 100 Pa of the co-reactant. It's capped where the step or its reverse would outrun the collisions of hard spheres 5 Å across. Where the two bind by over about 90 kJ/mol, most of the precursor can be held as their complex, and reacts more slowly than this. It's the forward rate alone, in the high-pressure limit, so a small molecule at a reactor's pressure can be far slower, and a surface far faster. The rates aren't checked against measurements, and an error of 10 kJ/mol changes one 8-fold at 300 °C. The methods share their entropies, whose error can be tenfold too, and isn't in the spread.", "200 °C": {"log10_of_the_rate_per_s": {"ωB97M-V": -0.7, "PBE0-D3(BJ)": 0.6, "r²SCAN-D4": 1.0, "ωB97M(2)": -0.7}, "spread_across_methods_in_powers_of_ten": 1.7, "in_ωB97M-V": {"set_by": "the saddle", "ΔH_kJ_per_mol": 10, "log10_of_the_prefactor_of_exp(−ΔH/RT)_per_s": 0.4}}, "300 °C": {"log10_of_the_rate_per_s": {"ωB97M-V": -0.5, "PBE0-D3(BJ)": 0.6, "r²SCAN-D4": 1.0, "ωB97M(2)": -0.4}, "spread_across_methods_in_powers_of_ten": 1.4, "in_ωB97M-V": {"set_by": "the saddle", "ΔH_kJ_per_mol": 11, "log10_of_the_prefactor_of_exp(−ΔH/RT)_per_s": 0.5}}, "400 °C": {"log10_of_the_rate_per_s": {"ωB97M-V": -0.3, "PBE0-D3(BJ)": 0.7, "r²SCAN-D4": 0.9, "ωB97M(2)": -0.2}, "spread_across_methods_in_powers_of_ten": 1.2, "in_ωB97M-V": {"set_by": "the saddle", "ΔH_kJ_per_mol": 12, "log10_of_the_prefactor_of_exp(−ΔH/RT)_per_s": 0.7}}}, "species": [{"species": "Zr(OiPr)4", "name": "tetraisopropoxozirconium", "formula": "C12H28O4Zr", "spin": "singlet", "starts_relaxed": {"by the learned potential": 48, "by DFT, until clearly higher": 2}, "in_PBE0-D3(BJ)": {"bonds_to_the_centre": [{"ligand": "OiPr", "count": 4, "distances_Å": {"Zr–O": 1.925}, "bond_order": 0.96, "relaxed_force_constant_N_per_m": 365, "ligand's_intrinsic_charge_e": -0.4}], "angles_degrees": {"O–Zr–O": [109, 110]}, "centre's_charge_e": {"intrinsic": 1.58, "Bader": 2.64}, "dipole_moment_D": 0.3, "highest_filled_level_eV": -7.37, "orbital_gap_eV": 7.09, "zero_point_energy_kJ_per_mol": 1026.6, "entropy_at_298_K_J_per_mol_K": 734, "strongest_harmonic_infrared_bands_[cm⁻¹,km/mol]": [[561, 245], [1048, 629], [1181, 274], [1203, 1596], [3125, 256]], "atoms_Å": "Zr 0.000 0.000 0.000; C -1.900 3.498 -0.674; C -1.552 2.406 -1.668; C -2.788 1.805 -2.311; O -0.813 1.406 -1.033; H -2.528 3.093 0.123; H -2.440 4.312 -1.161; H -0.994 3.905 -0.222; H -0.922 2.839 -2.457; H -3.352 2.564 -2.856; H -2.509 1.013 -3.007; H -3.437 1.375 -1.545; C 4.011 -0.273 0.479; C 3.213 -0.122 -0.803; C 3.539 1.171 -1.526; O 1.848 -0.177 -0.520; H 3.752 -1.206 0.982; H 5.083 -0.277 0.273; H 3.791 0.555 1.157; H 3.454 -0.964 -1.466; H 4.594 1.208 -1.804; H 2.938 1.264 -2.432; H 3.321 2.026 -0.881; C -2.673 -2.506 -1.709; C -1.609 -2.823 -0.675; C -0.616 -3.854 -1.178; O -0.938 -1.655 -0.312; H -2.209 -2.116 -2.618; H -3.244 -3.400 -1.969; H -3.364 -1.753 -1.327; H -2.102 -3.222 0.223; H -0.115 -3.485 -2.076; H 0.143 -4.053 -0.420; H -1.117 -4.793 -1.421; C -1.173 2.057 3.278; C -0.121 0.969 3.166; C 1.261 1.472 3.538; O -0.106 0.455 1.869; H -2.154 1.669 2.999; H -0.928 2.885 2.608; H -1.230 2.442 4.298; H -0.391 0.151 3.849; H 1.549 2.295 2.879; H 1.283 1.831 4.569; H 1.998 0.674 3.432"}}, {"species": "H2S", "name": "hydrogen sulfide", "formula": "H2S", "smiles": "S", "spin": "singlet"}, {"species": "Zr(OiPr)3(SH)", "name": "triisopropoxo(sulfanyl)zirconium", "formula": "C9H22O3SZr", "spin": "singlet", "starts_relaxed": {"by the learned potential": 48, "by DFT, until clearly higher": 2}, "in_PBE0-D3(BJ)": {"bonds_to_the_centre": [{"ligand": "OiPr", "count": 3, "distances_Å": {"Zr–O": 1.91}, "bond_order": 1.01, "relaxed_force_constant_N_per_m": 379, "ligand's_intrinsic_charge_e": -0.35}, {"ligand": "SH", "count": 1, "distances_Å": {"Zr–S": 2.498}, "bond_order": 0.89, "relaxed_force_constant_N_per_m": 163, "ligand's_intrinsic_charge_e": -0.43}], "angles_degrees": {"O–Zr–O": [108, 111], "O–Zr–S": [106, 110, 111]}, "centre's_charge_e": {"intrinsic": 1.48, "Bader": 2.53}, "dipole_moment_D": 3.97, "highest_filled_level_eV": -6.71, "orbital_gap_eV": 6.32, "zero_point_energy_kJ_per_mol": 793.7, "entropy_at_298_K_J_per_mol_K": 663, "strongest_harmonic_infrared_bands_[cm⁻¹,km/mol]": [[1048, 391], [1179, 452], [1197, 623], [1239, 249], [3131, 164]], "atoms_Å": "Zr 0.000 0.000 0.000; C -2.324 2.002 2.569; C -2.516 0.593 2.045; C -2.450 -0.445 3.149; O -1.548 0.314 1.073; H -1.353 2.090 3.064; H -2.361 2.722 1.750; H -3.102 2.258 3.291; H -3.498 0.529 1.557; H -2.575 -1.448 2.739; H -3.233 -0.274 3.890; H -1.482 -0.397 3.653; C 1.220 -2.706 2.702; C 1.345 -2.772 1.192; C 0.610 -3.962 0.606; O 0.853 -1.591 0.624; H 1.637 -3.602 3.165; H 0.169 -2.626 2.988; H 1.752 -1.837 3.093; H 2.408 -2.849 0.928; H -0.450 -3.914 0.868; H 1.019 -4.898 0.990; H 0.697 -3.965 -0.481; C 1.103 3.842 0.457; C 1.966 2.596 0.441; C 2.624 2.334 1.782; O 1.190 1.489 0.069; H 0.631 3.992 -0.515; H 0.318 3.745 1.211; H 1.701 4.725 0.692; H 2.748 2.716 -0.319; H 3.276 3.163 2.062; H 1.862 2.219 2.557; H 3.220 1.422 1.745; S -0.669 -0.248 -2.394; H -1.544 -1.228 -2.105"}}, {"species": "iPrOH", "name": "isopropanol", "formula": "C3H8O", "smiles": "CC(C)O", "spin": "singlet"}], "run_times": ["search over shapes, conformers and spins, with the learned potential OrbMol-v2, 4 runs (3 to 45 atoms): 17 to 540 s each on 4 vCPUs (AMD EPYC).", "PBE0-D3(BJ) relaxations and vibrations, in the DFT code, 2 runs (36 to 45 atoms): 515 to 1,026 s each on 16 vCPUs (AMD EPYC).", "single points in four functionals, with PBE0's charges and bond orders, in the DFT code, 2 runs (36 to 45 atoms): 246 to 390 s each on 16 vCPUs (AMD EPYC).", "PBE0-D3(BJ) relaxations and vibrations, in the DFT code, 2 runs (3 to 12 atoms): 8 to 21 s each on 4 vCPUs (AMD EPYC).", "single points in four functionals, with PBE0's charges and bond orders, in the DFT code, 2 runs (3 to 12 atoms): 10 to 40 s each on 4 vCPUs (AMD EPYC).", "PBE0 single points without and with spin–orbit coupling, in the DFT code, 3 runs (36 to 48 atoms): 36 to 61 s each on 16 vCPUs (AMD EPYC).", "PBE0 single points without and with spin–orbit coupling, in the DFT code, 2 runs (3 to 12 atoms): 3 to 5 s each on 4 vCPUs (AMD EPYC).", "search for the saddle point, with the learned potential OrbMol-v2 (48 atoms): 2,621 s on 4 vCPUs (AMD EPYC).", "PBE0-D3(BJ) saddle search and vibrations, in the DFT code (48 atoms): 499 s on 32 vCPUs (AMD EPYC).", "single points in four functionals, with PBE0's charges and bond orders, in the DFT code (48 atoms): 336 s on 32 vCPUs (AMD EPYC)."]}